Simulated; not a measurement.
{"formula": "Ba2Mn2O5", "space_group": "Pbam", "property": "Bader charges", "method": {"name": "r²SCAN+U (U = 1.7 eV on Mn), with Bader's analysis of the density", "program": "our DFT code", "known_error": "In our tests on over 100 crystals, our DFT code's and VASP's mean charges of an element differed by 0.01 e in the median, and by about 0.3 e at most, in perchlorates, where our DFT code's match a calculation with all the electrons."}, "notes": ["A Bader charge is not an oxidation state: in a salt it's usually smaller, and in an alloy it also counts how the atoms share the space.", "Our own script averages the atoms' charges, and gives any maximum of the density on a bond between two like atoms of a non-metal or metalloid to those atoms.", "The remaining notes are on the crystal's structure and ground state.", "In our tests on oxides, the gap in r²SCAN with a U missed measured ones by 0.5 eV on average, and was about as often too wide as too narrow.", "r²SCAN+U can choose the wrong magnetic order, or give one to a crystal that really has none."], "caution": "The crystal's structure or ground state is in some doubt; see the notes after the results.", "structure": {"cell": {"a": 5.757, "b": 11.357, "c": 3.884}, "sites": [["Ba", "4g", 0.2431, 0.1316, 0], ["Mn", "4h", 0.2288, 0.872, 0.5], ["O", "2b", 0, 0, 0.5], ["O", "4g", 0.2373, 0.3887, 0], ["O", "4h", 0.0193, 0.2642, 0.5]], "relaxed_in": "r²SCAN+U (U = 1.7 eV on Mn)", "starting_structure": "a guess, made by putting other elements into another crystal's structure, and relaxing or resizing it with learned potentials"}, "values": {"mean_charges_e": {"Ba": 1.54, "Mn": 1.72, "O": -1.31}, "mean_basin_volumes_Å3": {"Ba": 21.7, "Mn": 9.7, "O": 12.8}}, "ground_state": {"method": "r²SCAN+U", "program": "our DFT code", "energy_above_hull_meV_per_atom": 22, "magnetic_order": "antiferromagnetic"}, "notes_on_the_results": {"notes": ["The remaining notes are on the crystal's structure and ground state.", "The crystal lies 22 meV per atom above another structure of this formula, one from our own calculations in space group Ama2.", "In rougher runs, whose k-points may differ, another magnetic order has nearly the lowest one's energy, and a gap in r²SCAN+U that is about 1.0 eV narrower."]}, "run_times": {"this_property": ["Our DFT code, r²SCAN+U single point with Bader charges (36 atoms, 80 k-points, spin-polarised): 45 s on 16 vCPUs (AMD EPYC)."]}}